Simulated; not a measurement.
{"formula": "YNiAl2", "space_group": "Cmcm", "property": "Bader charges", "method": {"name": "r²SCAN, with Bader's analysis of the density", "program": "our DFT code", "known_error": "In our tests on over 100 crystals, our DFT code's and VASP's mean charges of an element differed by 0.01 e in the median, and by about 0.3 e at most, in perchlorates, where our DFT code's match a calculation with all the electrons."}, "notes": ["A Bader charge is not an oxidation state: in a salt it's usually smaller, and in an alloy it also counts how the atoms share the space.", "Our own script averages the atoms' charges, and gives any maximum of the density on a bond between two like atoms of a non-metal or metalloid to those atoms.", "Electrons between the atoms, as in an electride, count as an atom's unless the density has a maximum there."], "values": {"mean_charges_e": {"Y": 1.59, "Ni": -3.19, "Al": 0.8}, "mean_basin_volumes_Å3": {"Y": 16.1, "Ni": 27.1, "Al": 13.8}}, "structure": {"cell": {"a": 4.03, "b": 10.294, "c": 6.836}, "sites": [["Y", "4c", 0, 0.0595, 0.25], ["Ni", "4c", 0, 0.7842, 0.25], ["Al", "8f", 0, 0.3383, 0.0554]], "relaxed_in": "r²SCAN", "starting_structure": "a calculated one from the Materials Project"}, "ground_state": {"method": "r²SCAN", "program": "our DFT code", "energy_above_hull_meV_per_atom": 0, "magnetic_order": "none"}, "run_times": {"this_property": ["Our DFT code, r²SCAN single point with Bader charges (8 atoms, 600 k-points): 21 s on 4 vCPUs (AMD EPYC)."]}}